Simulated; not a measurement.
{"material": "amorphous SiO₂/largely crystalline HfO₂ with an oxide layer of 50% Cs and 50% Hg", "family": "dipole layers between amorphous silica and largely crystalline hafnia", "design": {"dopant": "Hg", "codopant": "Cs", "share": 50}, "added_cations_1e14_per_cm2": {"Cs": 3.63, "Hg": 3.63}, "method": "Learned potentials made this structure. NEP89 quenched the two films, and PET-MAD relaxed them, and then, with every mass set to 25 u, melted the middle of the stack at 5000 K, held it at 3200 K for 4.5 ps, cooled it to 1400 K in 9 ps and then to 100 K, and relaxed it. r²SCAN at 500 eV (PAW, Γ point, dipole correction) then relaxed it for up to 12 steps, towards 0.12 eV/Å. Atoms tagged 0 stayed where the potentials put them, and those tagged 2 moved as one body. The undoped stacks' and crystalline oxides' values were calculated beforehand in the DFT code, with the same PAW files. A threshold shift is the vacuum step of a blank, which is the same stack with a layer of HfO₂, less this stack's.", "check_against_measurements": "This method missed its check: for six elements, differences between mean shifts were 0.32 V off, where 0.25 was allowed and predicting no change gives 0.44. That supports a large change's direction, and not its size. The other quantities are unchecked. No measured shift was compared for Cs. No measured shift was compared for Hg.", "limits": "There is no silicon channel, gate metal or fixed charge, and the layer was put at the interface by hand. The potentials have no explicit long-range electrostatics. PET-MAD's energies favour large dipoles more than r²SCAN's do, so it probably exaggerates differences between layers. The slab's free faces can set its gap. The melt's height is fixed by an assumed volume for each oxide, which the added thickness mostly repeats.", "note": "This is one small glass. Its step scatters from glass to glass by 0.6 to 1.2 V, depending on the layer, so only the mean of many is a prediction. A state's shares are as the DFT code divides it among the atoms, and another division would give other shares.", "zero_of_the_shifts": "The blank only adds HfO₂ to HfO₂, which should shift nothing, yet its vacuum step lies 0.26 ± 0.05 V from that of the stack with no layer, for an unknown cause. So the zero of these shifts is unsure by about that much, and those from the blank were mostly more negative than the measured ones.", "threshold_shift_of_all_cells_V": {"mean": -1.656, "standard_error": 0.107, "cells": 99, "mean_from_the_stack_with_no_layer": -1.392}, "r2SCAN": {"vacuum_step_hafnia_less_silica_eV": 1.048, "slab_gap_eV": 2.453, "highest_filled_state_shares": {"O": 0.95, "Si": 0.0, "Hf": 0.05, "Cs": 0.0, "Hg": 0.0}, "lowest_empty_state_shares": {"O": 0.54, "Si": 0.06, "Hf": 0.03, "Cs": 0.01, "Hg": 0.36}, "threshold_shift_V": -2.277, "largest_force_left_eV_per_angstrom": 0.383, "dopants": {"Cs": {"effective_coordination_number": 5.22, "oxygen_bond_angstrom": 3.055, "share_of_its_oxygens_on_Si": 0.4, "share_of_its_oxygens_on_Hf": 0.55}, "Hg": {"effective_coordination_number": 2.12, "oxygen_bond_angstrom": 2.217, "share_of_its_oxygens_on_Si": 0.29, "share_of_its_oxygens_on_Hf": 0.43}}, "Si_O_Si_bridges": 46, "oxygens_on_one_Si": 4, "O_O_bonds": 1}, "structure_from_the_learned_potentials": {"cell_angstrom": [10.5, 10.5, 30.0], "elements": "O Si O O Si Si O O O O O Si O Si O Si O O Si O O O O Si Si O Si O Si O Si O O O Si Si O O Si O O O Si O Si O Si Si Si O O O Si Si O O O Si O O O O O O O Si O O O O O O O O O Hf Hf O O O O O O O O Hf O O O O O O O Hf O O O O O O Hf Hf O O O O Hf O Hf Hf O O O Hf Hf O O O O Hf O O O Hf O Hf O O O Hf Hf Hf O Hf O Hf O Hf Hf Hf Hf O O Hf Cs O O Cs Hg Cs Hg O Hg O Cs O Hg O", "tags": "10000011001001100010110110111100101010111001000100110000111000100000101021221112222212211222121221111221111112211112122111212222222222111122111111111111111111", "positions_angstrom": [[8.29, 9.565, 9.728], [5.124, 1.172, 6.325], [5.323, 3.706, 8.663], [8.865, 1.651, 6.028], [7.66, 2.62, 6.547], [10.136, 1.412, 6.998], [7.33, 4.074, 13.778], [3.89, 0.431, 10.335], [8.237, 4.099, 6.295], [4.528, 6.225, 8.669], [10.26, 9.19, 11.949], [8.641, 9.618, 8.155], [7.549, 8.554, 5.304], [2.929, 1.401, 13.039], [1.622, 2.843, 9.938], [0.167, 6.698, 8.689], [8.772, 8.165, 7.453], [3.753, 8.69, 9.13], [2.918, 10.0, 9.466], [9.89, 0.076, 7.877], [9.804, 3.881, 10.537], [4.501, 0.948, 12.694], [0.75, 8.021, 7.893], [9.629, 7.728, 11.519], [0.653, 10.442, 11.29], [2.434, 0.303, 8.189], [7.151, 8.883, 10.652], [8.012, 7.949, 11.658], [2.389, 3.744, 11.046], [3.544, 4.462, 10.195], [5.025, 7.752, 8.714], [9.002, 6.321, 5.485], [6.012, 1.859, 10.44], [10.246, 2.674, 8.027], [8.645, 3.232, 13.965], [6.013, 2.256, 8.86], [8.587, 1.769, 13.191], [3.163, 4.462, 7.266], [0.03, 2.608, 9.716], [5.526, 6.438, 18.993], [6.229, 9.952, 11.428], [3.552, 1.296, 5.945], [1.809, 5.321, 6.964], [1.663, 0.552, 12.415], [9.44, 5.14, 6.513], [1.423, 5.681, 8.517], [2.34, 0.419, 6.579], [10.338, 4.743, 11.901], [8.935, 7.883, 5.845], [7.305, 10.165, 7.431], [1.594, 9.61, 10.277], [9.976, 3.918, 13.198], [4.047, 4.688, 8.658], [1.264, 8.144, 6.344], [5.156, 1.198, 7.963], [0.493, 4.634, 6.243], [6.196, 7.881, 9.82], [5.182, 0.684, 11.25], [10.322, 1.144, 10.501], [9.471, 5.82, 7.991], [0.996, 1.225, 6.173], [10.416, 8.448, 5.44], [9.84, 6.288, 12.268], [2.024, 6.709, 6.097], [6.22, 2.295, 5.835], [6.49, 9.203, 6.382], [7.465, 2.416, 8.151], [5.609, 8.139, 7.238], [10.15, 7.306, 10.056], [2.268, 9.375, 6.057], [1.431, 4.898, 11.652], [5.518, 10.246, 5.648], [4.372, 5.007, 24.646], [0.206, 6.784, 18.934], [6.857, 10.256, 22.879], [8.332, 3.256, 24.266], [9.516, 6.846, 20.567], [5.358, 8.512, 21.079], [7.332, 1.707, 17.258], [1.607, 3.253, 22.88], [4.374, 8.505, 24.643], [6.854, 3.257, 22.883], [9.579, 3.264, 22.678], [4.375, 1.506, 24.644], [5.167, 10.478, 18.86], [5.742, 5.007, 23.173], [4.332, 10.258, 22.686], [5.276, 3.288, 18.964], [8.88, 8.762, 16.168], [1.607, 6.752, 22.882], [1.932, 1.501, 24.694], [9.627, 1.508, 24.632], [7.88, 2.985, 19.509], [0.493, 5.003, 23.165], [0.115, 9.988, 19.082], [7.186, 8.507, 24.694], [1.931, 5.0, 24.695], [0.03, 1.633, 20.852], [2.997, 5.029, 20.78], [5.467, 1.558, 21.022], [1.39, 1.395, 19.279], [0.496, 8.502, 23.163], [4.328, 6.758, 22.688], [5.498, 4.909, 21.087], [7.918, 0.432, 19.791], [7.663, 4.737, 17.53], [8.786, 3.069, 17.438], [10.284, 3.926, 18.805], [6.434, 1.455, 19.096], [0.497, 1.502, 23.162], [7.187, 1.505, 24.693], [2.378, 3.223, 19.003], [0.022, 1.699, 17.632], [9.327, 9.956, 20.59], [3.988, 3.207, 20.578], [1.932, 8.504, 24.694], [2.887, 1.464, 20.796], [6.856, 6.756, 22.884], [1.609, 10.253, 22.877], [1.564, 5.091, 19.365], [8.306, 8.295, 20.222], [2.96, 8.471, 20.471], [9.625, 5.008, 24.639], [9.434, 3.503, 20.585], [9.627, 8.504, 24.634], [8.333, 6.754, 24.267], [4.327, 3.261, 22.688], [9.579, 6.757, 22.678], [7.185, 5.006, 24.696], [3.077, 3.252, 24.272], [8.333, 10.254, 24.264], [5.744, 1.505, 23.172], [9.582, 10.256, 22.678], [3.079, 10.252, 24.27], [0.324, 8.416, 21.086], [6.636, 4.846, 19.298], [2.741, 6.633, 18.793], [4.249, 6.799, 20.482], [3.079, 6.752, 24.272], [5.745, 8.506, 23.172], [4.096, 10.199, 20.5], [8.246, 5.257, 20.531], [0.333, 5.032, 21.054], [1.601, 8.458, 18.954], [6.668, 5.028, 11.314], [8.01, 8.816, 14.978], [2.818, 1.363, 14.639], [5.226, 3.46, 15.754], [9.655, 0.006, 16.911], [6.162, 8.43, 17.245], [8.28, 0.084, 14.103], [9.176, 3.143, 15.496], [2.211, 10.288, 15.821], [2.899, 2.876, 12.314], [10.061, 6.219, 15.804], [2.576, 10.366, 18.858], [3.248, 7.455, 14.491], [1.638, 8.708, 16.877]]}, "structure_after_r2SCAN": {"cell_angstrom": [10.5, 10.5, 30.0], "elements": "O Si O O Si Si O O O O O Si O Si O Si O O Si O O O O Si Si O Si O Si O Si O O O Si Si O O Si O O O Si O Si O Si Si Si O O O Si Si O O O Si O O O O O O O Si O O O O O O O O O Hf Hf O O O O O O O O Hf O O O O O O O Hf O O O O O O Hf Hf O O O O Hf O Hf Hf O O O Hf Hf O O O O Hf O O O Hf O Hf O O O Hf Hf Hf O Hf O Hf O Hf Hf Hf Hf O O Hf Cs O O Cs Hg Cs Hg O Hg O Cs O Hg O", "tags": "10000011001001100010110110111100101010111001000100110000111000100000101021221112222212211222121221111221111112211112122111212222222222111122111111111111111111", "positions_angstrom": [[8.286, 9.574, 9.719], [5.124, 1.172, 6.325], [5.323, 3.706, 8.663], [8.865, 1.651, 6.028], [7.66, 2.62, 6.547], [10.136, 1.412, 6.998], [7.3, 4.378, 13.688], [3.872, 0.425, 10.347], [8.237, 4.099, 6.295], [4.528, 6.225, 8.669], [10.253, 9.182, 11.93], [8.641, 9.618, 8.155], [7.549, 8.554, 5.304], [2.922, 1.393, 13.034], [1.612, 2.795, 9.935], [0.167, 6.698, 8.689], [8.772, 8.165, 7.453], [3.753, 8.69, 9.13], [2.913, 9.999, 9.472], [9.89, 0.076, 7.877], [9.797, 3.896, 10.453], [4.508, 0.97, 12.69], [0.75, 8.021, 7.893], [9.621, 7.714, 11.525], [0.637, 10.432, 11.281], [2.434, 0.303, 8.189], [7.154, 8.879, 10.643], [8.004, 7.946, 11.645], [2.354, 3.722, 11.039], [3.495, 4.461, 10.175], [5.025, 7.752, 8.714], [9.002, 6.321, 5.485], [6.008, 1.823, 10.417], [10.246, 2.674, 8.027], [8.448, 3.295, 13.778], [6.013, 2.256, 8.86], [8.071, 1.915, 12.941], [3.163, 4.462, 7.266], [0.011, 2.596, 9.719], [5.376, 6.197, 18.695], [6.192, 9.92, 11.408], [3.552, 1.296, 5.945], [1.809, 5.321, 6.964], [1.667, 0.557, 12.372], [9.44, 5.14, 6.513], [1.423, 5.681, 8.517], [2.34, 0.419, 6.579], [10.275, 4.726, 11.846], [8.935, 7.883, 5.845], [7.305, 10.165, 7.431], [1.573, 9.607, 10.252], [9.89, 3.825, 13.082], [4.047, 4.688, 8.658], [1.264, 8.144, 6.344], [5.156, 1.198, 7.963], [0.493, 4.634, 6.243], [6.202, 7.883, 9.802], [5.177, 0.686, 11.248], [10.291, 1.134, 10.499], [9.471, 5.82, 7.991], [0.996, 1.225, 6.173], [10.416, 8.448, 5.44], [9.844, 6.278, 12.255], [2.024, 6.709, 6.097], [6.22, 2.295, 5.835], [6.49, 9.203, 6.382], [7.465, 2.416, 8.151], [5.609, 8.139, 7.238], [10.144, 7.31, 10.047], [2.268, 9.375, 6.057], [1.383, 4.863, 11.639], [5.518, 10.246, 5.648], [4.228, 4.775, 24.395], [0.047, 6.552, 18.676], [6.712, 10.024, 22.628], [8.187, 3.024, 24.015], [9.387, 6.617, 20.344], [5.221, 8.275, 20.796], [7.189, 1.471, 17.011], [1.462, 3.021, 22.629], [4.23, 8.273, 24.392], [6.709, 3.025, 22.632], [9.434, 3.033, 22.427], [4.23, 1.274, 24.392], [5.042, 10.226, 18.583], [5.597, 4.775, 22.922], [4.187, 10.026, 22.435], [5.136, 3.052, 18.711], [9.084, 8.729, 15.322], [1.462, 6.521, 22.631], [1.788, 1.269, 24.442], [9.482, 1.276, 24.381], [7.735, 2.745, 19.277], [0.349, 4.771, 22.914], [-0.037, 9.768, 18.778], [7.042, 8.275, 24.443], [1.787, 4.769, 24.444], [-0.125, 1.386, 20.588], [2.855, 4.807, 20.519], [5.311, 1.322, 20.752], [1.259, 1.171, 19.038], [0.352, 8.27, 22.912], [4.184, 6.526, 22.437], [5.355, 4.684, 20.821], [7.766, 0.184, 19.567], [7.541, 4.506, 17.301], [8.647, 2.815, 17.223], [10.148, 3.675, 18.562], [6.291, 1.214, 18.851], [0.352, 1.27, 22.911], [7.043, 1.273, 24.442], [2.247, 2.996, 18.749], [-0.08, 1.495, 17.343], [9.226, 9.762, 20.341], [3.845, 2.977, 20.331], [1.788, 8.272, 24.443], [2.733, 1.235, 20.542], [6.711, 6.524, 22.633], [1.465, 10.022, 22.626], [1.423, 4.856, 19.107], [8.198, 8.08, 20.016], [2.824, 8.243, 20.216], [9.481, 4.776, 24.388], [9.29, 3.277, 20.345], [9.482, 8.272, 24.383], [8.188, 6.522, 24.016], [4.182, 3.029, 22.437], [9.435, 6.525, 22.427], [7.04, 4.774, 24.445], [2.933, 3.02, 24.021], [8.188, 10.022, 24.013], [5.599, 1.273, 22.921], [9.438, 10.025, 22.427], [2.934, 10.02, 24.018], [0.217, 8.196, 20.802], [6.491, 4.614, 19.065], [2.586, 6.403, 18.51], [4.12, 6.572, 20.215], [2.934, 6.52, 24.021], [5.6, 8.274, 22.92], [3.976, 9.966, 20.239], [8.113, 5.032, 20.266], [0.193, 4.8, 20.797], [1.441, 8.227, 18.759], [5.48, 5.93, 12.484], [7.74, 8.96, 14.828], [2.791, 1.311, 14.624], [5.081, 3.327, 15.683], [9.724, -0.198, 16.468], [6.774, 8.282, 17.522], [7.853, 0.218, 13.89], [8.982, 2.961, 15.266], [2.214, 10.138, 15.711], [2.896, 2.878, 12.311], [9.848, 6.002, 15.724], [2.435, 10.144, 18.595], [3.458, 6.622, 15.89], [1.561, 8.489, 16.632]]}, "run_times": ["melt and quench of 2 cells with the learned potential PET-MAD, 64 runs (158 atoms): 2,548 to 8,130 s each on 4 vCPUs (AMD EPYC, Intel Xeon).", "r²SCAN relaxation, 119 runs (158 atoms): 164 to 1,508 s each on 16 vCPUs (AMD EPYC, Intel Xeon).", "HSE06 single point, 3 runs (158 atoms): 474 to 675 s each on 16 vCPUs (AMD EPYC)."]}